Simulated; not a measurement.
{"subject": "Diffusion of one Au adatom on Cu(100)", "series": ["Adatoms on Cu(100), in which the adatom changes", "Au adatoms on metals' fcc (100) faces, in which the substrate's metal changes"], "substrate": "The cell has Cu₈₀ and one adatom, in 10.07 × 10.07 Å at 90°, and is 22.6 Å high. It was cut from the fcc crystal (a = 3.561 Å in r²SCAN+rVV10), with close-packed rows along x, and its lowest 32 atoms are held. The clean slab was relaxed in each semilocal method, also from one random shake, which found nothing lower by over 0.02 eV. No other reconstruction was tried, whatever the real face does.", "method": {"r²SCAN+rVV10": "Plane-wave PAW in the DFT code, with a cutoff of 450 eV (the middle of a smooth one), 3 × 3 k-points centred on Γ, Gaussian smearing of 0.15 eV extrapolated to zero, and a dipole correction. Sites and saddles were run without spin, unless a test of each found a lower magnetic state. Each site and saddle is converged to 0.03 eV/Å on DFT's own forces, and each saddle's DFT curvature along its path is negative or nearly zero, unless a doubt says otherwise. Forces had an SCF tolerance of 1e-6 eV an atom, which is looser than the default. Each energy had the default, and the program's search for lower electronic states.", "PBEsol": "Converged in the same way at its own lattice constant (+0.1%), with a cutoff of 420 eV. Its points began at r²SCAN+rVV10's, and it had no search of its own for other sites or paths.", "RPBE": "Converged in the same way at its own lattice constant (+3.2%), with a cutoff of 420 eV. Its points began at r²SCAN+rVV10's, and it had no search of its own for other sites or paths.", "search": "The learned potential PET-MAD-S v1.6.0 and then PET-OMAD-S v1.0.0, corrected to this case's 15 r²SCAN+rVV10 points, proposed the structures. From 5 unlike places it found 1 site and traced 1 path between sites, and 3 exchanges with one surface atom, of which DFT followed the lowest if it came within about 0.6 eV of the hops. Every energy here is DFT's, but which sites a saddle joins, and the stability of each point in other directions, rest on that corrected potential.", "left_out": "The energies have no zero-point or thermal part, and no spin–orbit coupling. The cell is neutral, and the surface has no defects but those named."}, "known_errors": ["Against 87 measured barriers on flat faces, mostly of metals, r²SCAN+rVV10's median error is 26% (0.08 eV), more often too high than too low, which misses our mark of 20%. Between cases that share an adatom or a substrate and differ by over 0.1 eV, it has the right order in 169 of 186 pairs, with a mean error of 47% of the mean difference. The measurements have errors too, and those of different laboratories sometimes differ severalfold. On the 67 that all three have, the median errors are 25% in r²SCAN+rVV10, 26% in PBEsol and 19% in RPBE.", "Against 26 measured adsorption energies of metal atoms, nearly all on metals, r²SCAN+rVV10's median error is 26% (0.53 eV; always guessing the measured median gives 15%), and it binds too strongly in 21. That misses our mark of 10%.", "A harder search from other starts, begun on another potential, was made for 24 random cases of this sort. It changed none of 31 barriers by over 0.03 eV, and 2 more had a value in only one of the searches. Rearranged structures are only met by chance, and it met one over 0.1 eV below the usual search's lowest in 1 of those cases. In one its lowest site was 1.6 eV (20%) higher.", "In 15 random cases on flat metals, two more layers with a finer k-mesh and more vacuum changed barriers by a mean of 0.01 eV (2% of their mean size) and at most 0.03 eV, and adsorption energies by a mean of 0.04 eV (1% or less of their mean size) and at most 0.14 eV. In 1 case the larger cell gave no barrier. In one more the two cells' lowest sites were unlike structures, 2.8 eV apart.", "In 11 random cases on flat metals, a wider cell changed barriers by a mean of 0.01 eV (3% of their mean size) and at most 0.07 eV, and adsorption energies by a mean of 0.04 eV (1% of their mean size) and at most 0.11 eV. In one more the two cells' lowest sites were unlike structures, 1.1 eV apart."], "meanings": "An adsorption energy is from the clean slab and the free atom, and is negative where the atom binds. A barrier for hopping is the highest saddle on the lowest route that was found from the adatom's lowest site to a copy of it, less that site's energy. A structure counts as rearranged, and not as a site, if an atom of the slab has left its place, or if the adatom lies over 2 Å below where it would touch the slab from above (by covalent radii). In an exchange the adatom takes a surface atom's place, and that atom becomes the adatom. Its barrier also counts from the lowest site.", "energies_eV": {"barrier for hopping, in the easiest direction": {"r²SCAN+rVV10": 0.602, "PBEsol": 0.615, "RPBE": 0.466}, "barrier for exchange with a surface atom": {"r²SCAN+rVV10": 0.951, "PBEsol": 0.959, "RPBE": 0.836}, "adsorption energy": {"r²SCAN+rVV10": -3.777, "PBEsol": -3.65, "RPBE": -2.664}}, "agreement_between_methods": ["The barrier for hopping spans 0.149 eV among these 3 methods, or 27% of their mean size.", "The adsorption energy spans 1.113 eV among these 3 methods, or 33% of their mean size.", "Of the easiest hop and exchange, the easiest hop is lower in r²SCAN+rVV10, PBEsol and RPBE.", "They agree on the sign of each energy that more than one of them gives."], "rates_per_second": {"about": "At 25, 100, 250 and 400 °C, for crossing one copy of that saddle from the site that its barrier counts from, by transition-state theory with no tunnelling or recrossing. Every method takes r²SCAN+rVV10's prefactors, which treat the adatom alone, on a held slab, as a quantum harmonic oscillator. The prefactors haven't been checked against measurements, and an error of 0.1 eV in a barrier changes a rate 49-fold at 25 °C and 5.6-fold at 400 °C.", "hopping, in the easiest direction": {"prefactor": "2.0e12, 2.0e12, 2.0e12, 2.0e12 (from vibrations of 2.1, 2.1 and 3.3 THz at the site, and 2.1 and 3.5 THz across the saddle)", "r²SCAN+rVV10": "1.4e2, 1.5e4, 3.2e6, 6.3e7", "PBEsol": "8.2e1, 1.0e4, 2.4e6, 5.1e7", "RPBE": "2.7e4, 1.0e6, 6.6e7, 6.6e8", "fastest_over_slowest": "3.3e2, 1.0e2, 27, 13"}, "exchange with a surface atom": {"prefactor": "2.0e12, 2.0e12, 2.0e12, 2.0e12 (assumed to be that for hopping in the easiest direction, so these rates may be tenfold off or more)", "r²SCAN+rVV10": "1.7e-4, 2.9e-1, 1.4e3, 1.5e5", "PBEsol": "1.3e-4, 2.3e-1, 1.2e3, 1.3e5", "RPBE": "1.5e-2, 1.0e1, 1.8e4, 1.1e6", "fastest_over_slowest": "1.2e2, 46, 15, 8.3"}}, "routes_in_r²SCAN+rVV10": {"barrier for hopping, in the easiest direction": "Routes of this height span the whole plane. On the corrected potential one of them has 1 move, of 2.5 Å, and advances by (0.0, 2.5) Å.", "barrier for exchange with a surface atom": "On the corrected potential the Cu atom that is pushed out ends 3.7 Å from where the adatom was."}, "sites_and_saddles_in_r²SCAN+rVV10": {"lowest site": {"place": "a fourfold hollow", "nearest_neighbours_A": "2 Cu at 2.53, 2 Cu at 2.54", "height_over_the_clean_slab's_outermost_atom_A": 1.8, "most_displaced_atom_of_the_slab": "Cu, by 0.06 Å", "adatom's_Bader_charge_e": -0.4, "adatom's_Hirshfeld_moment_muB": 0.0, "change_in_the_work_function_eV": 0.02, "atoms_around_the_adatom_A": "Au 0.00 0.00 0.00; Cu -1.28 1.29 -1.76; Cu -1.28 -1.30 -1.76; Cu 1.30 1.29 -1.76; Cu 1.30 -1.29 -1.76; Cu 0.01 0.00 -3.55"}, "saddle of the hop": {"energy_over_the_lowest_site_eV": 0.602, "place": "a bridge", "nearest_neighbours_A": "2 Cu at 2.43", "height_over_the_clean_slab's_outermost_atom_A": 2.02, "most_displaced_atom_of_the_slab": "Cu, by 0.07 Å", "adatom's_Bader_charge_e": -0.37, "adatom's_Hirshfeld_moment_muB": 0.0, "change_in_the_work_function_eV": 0.06, "adatom's_rough_share_of_the_motion_along_the_path": 0.94, "atoms_around_the_adatom_A": "Au 0.00 0.00 0.00; Cu 1.32 0.00 -2.04; Cu -1.33 0.00 -2.04; Cu 1.25 2.50 -1.98; Cu 1.25 -2.50 -1.98; Cu -1.26 -2.50 -1.98; Cu -1.26 2.50 -1.98; Cu -0.01 -1.26 -3.77; Cu -0.01 1.26 -3.77"}, "saddle of the exchange": {"energy_over_the_lowest_site_eV": 0.951, "nearest_neighbours_A": "2 Cu at 2.43, 1 Cu at 2.44, 1 Cu at 2.69", "height_over_the_clean_slab's_outermost_atom_A": 1.22, "most_displaced_atom_of_the_slab": "Cu, by 1.81 Å, with its neighbours 2 Cu at 2.30, 1 Cu at 2.43, 1 Au at 2.44 Å", "adatom's_Bader_charge_e": -0.44, "adatom's_Hirshfeld_moment_muB": 0.0, "change_in_the_work_function_eV": 0.11, "adatom's_rough_share_of_the_motion_along_the_path": 0.5, "atoms_around_the_adatom_A": "Au 0.00 0.00 0.00; Cu -0.87 1.90 -1.23; Cu 1.90 -0.87 -1.23; Cu -1.73 -1.73 -0.04; Cu 1.72 1.71 -1.17; Cu 0.46 0.45 -2.88; Cu -2.04 0.53 -2.96; Cu 0.53 -2.04 -2.96; Cu -3.37 -0.66 -1.25; Cu -0.66 -3.37 -1.25; Cu -1.96 -1.96 -2.86; Cu -3.34 1.81 -1.24; Cu 1.81 -3.34 -1.24"}, "end of the exchange": {"nearest_neighbours_A": "1 Cu at 2.50, 2 Cu at 2.56, 1 Cu at 2.63, 2 Cu at 2.64, 2 Cu at 2.68, 1 Cu at 2.75", "height_over_the_clean_slab's_outermost_atom_A": 0.27, "most_displaced_atom_of_the_slab": "Cu, by 2.59 Å, with its neighbours 1 Cu at 2.35, 1 Cu at 2.42, 1 Cu at 2.43, 1 Au at 2.50 Å", "place": "in the place of the atom that it pushed out", "adatom's_Bader_charge_e": -0.51, "adatom's_Hirshfeld_moment_muB": 0.0, "change_in_the_work_function_eV": -0.13, "atoms_around_the_adatom_A": "Au 0.00 0.00 0.00; Cu -1.47 -1.46 1.39; Cu 2.54 -0.06 -0.25; Cu -0.06 2.55 -0.25; Cu 1.21 1.21 -2.00; Cu -0.08 -2.63 -0.21; Cu -2.64 -0.08 -0.21; Cu 1.20 -1.32 -2.00; Cu -1.32 1.20 -2.00; Cu -1.33 -1.33 -2.01; Cu 2.46 2.46 -0.27; Cu -2.59 2.45 -0.27; Cu 2.45 -2.59 -0.27; Cu -2.64 -2.64 -0.26; Cu -0.06 -0.06 -3.79"}}, "clean_surface": {"work_function_eV": {"r²SCAN+rVV10": 4.6, "PBEsol": 4.63, "RPBE": 4.31}, "top_layer's_d_band_centre_from_the_Fermi_level_eV": {"r²SCAN+rVV10": {"Cu": -2.51}}}, "free_atom": {"moment_muB": {"r²SCAN+rVV10": 1.0, "PBEsol": 1.0, "RPBE": 1.0}}, "run_times": ["r²SCAN+rVV10 relaxation of a bulk metal in the DFT code (1 atoms): 8 s on 8 vCPUs (AMD EPYC).", "r²SCAN+rVV10 relaxation of a clean slab (80 atoms): 375 s on 16 vCPUs (AMD EPYC).", "search for sites and paths on the learned potential PET-MAD-S v1.6.0 (81 atoms): 95 s on 8 vCPUs (Intel Xeon).", "r²SCAN+rVV10 single points that steer the search in the DFT code, 2 runs (81 atoms): 142 to 225 s each on 16 vCPUs (AMD EPYC, Intel Xeon 6975P-C).", "search for sites and paths on the learned potential PET-OMAD-S v1.0.0, corrected to the DFT points so far, 2 runs (81 atoms): 239 to 290 s each on 8 vCPUs (AMD EPYC).", "r²SCAN+rVV10 points that settle a minimum, and its search for lower states, in the DFT code, 2 runs (81 atoms): 658 to 701 s each on 16 vCPUs (Intel Xeon, Intel Xeon 6975P-C).", "r²SCAN+rVV10 points that settle a saddle, and its search for lower states, in the DFT code, 2 runs (81 atoms): 807 to 813 s each on 16 vCPUs (AMD EPYC, Intel Xeon).", "r²SCAN+rVV10 single point of a clean slab, with the search for lower states, in the DFT code (80 atoms): 395 s on 16 vCPUs (AMD EPYC).", "r²SCAN+rVV10 states of a free atom in the DFT code (1 atoms): 21 s on 8 vCPUs (AMD EPYC).", "r²SCAN+rVV10 single points for the adatom's vibrations in the DFT code, 2 runs (81 atoms): 466 to 587 s each on 16 vCPUs (Intel Xeon, Intel Xeon Platinum 8259CL).", "PBEsol relaxation of a bulk metal in the DFT code (1 atoms): 7 s on 8 vCPUs (AMD EPYC).", "PBEsol relaxation of a clean slab, 2 runs (80 atoms): 21 to 191 s each on 16 vCPUs (AMD EPYC).", "PBEsol single point of a clean slab, with the search for lower states, in the DFT code (80 atoms): 195 s on 16 vCPUs (AMD EPYC).", "PBEsol states of a free atom in the DFT code (1 atoms): 10 s on 8 vCPUs (AMD EPYC).", "PBEsol points that settle a minimum, and its search for lower states, in the DFT code (81 atoms): 303 s on 16 vCPUs (Intel Xeon).", "PBEsol points that settle a saddle, and its search for lower states, in the DFT code, 2 runs (81 atoms): 216 to 289 s each on 16 vCPUs (AMD EPYC, Intel Xeon).", "RPBE relaxation of a bulk metal in the DFT code (1 atoms): 6 s on 8 vCPUs (AMD EPYC).", "RPBE relaxation of a clean slab, 2 runs (80 atoms): 19 to 221 s each on 16 vCPUs (AMD EPYC).", "RPBE single point of a clean slab, with the search for lower states, in the DFT code (80 atoms): 235 s on 16 vCPUs (AMD EPYC).", "RPBE states of a free atom in the DFT code (1 atoms): 9 s on 8 vCPUs (AMD EPYC).", "RPBE points that settle a minimum, and its search for lower states, in the DFT code (81 atoms): 508 s on 16 vCPUs (Intel Xeon 6975P-C).", "RPBE points that settle a saddle, and its search for lower states, in the DFT code, 2 runs (81 atoms): 418 to 454 s each on 16 vCPUs (AMD EPYC 9755, Intel Xeon 6975P-C)."]}